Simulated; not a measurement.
{"subject": "A step of wet etching: the Si–H bond of SiH₂(SiH₃)–H, attacked in water by HO₂⁻, as an oxidant, with 3 further water molecules", "context": "The cluster is a free molecule that stands for one site of silicon, with no lattice to hold it. The etchant is met in the SC-1 clean. Clusters and etchants are crossed systematically, so this needn't be a workable etch, and one step's rate isn't a film's etch rate.", "cluster_smiles": "[SiH3][SiH2:1][H:2]", "etchant_smiles": "[O-:3][OH:4]", "numbered_atoms": "1 is the centre, 2 leaves it, and 3 or an atom like it attacks, and parts from 4. Protons on N, O, S and halogens are free to move, so the names are of the starting forms.", "total_charge": -1, "method": {"search": "A learned potential (OrbMol-v2), with a correction for the solvent that we fitted to DFT, searched at random for the complexes, intermediates and saddles, with protons passing directly or by way of the other molecules. It kept only paths on which the named etchant breaks the named bond, though a water may bind the centre too, and which leave the cluster's other bonds whole. So an attack by another of the molecules, on another bond or on a capping group may be faster. Most of that search ran on a quicker network that we taught to copy the potential, which then refined the lowest. All structures are closed shells, so no path by way of radicals, or of the solid's own electrons and holes, was searched.", "structures_and_vibrations": "B3LYP-D4 in PySCF, in a C-PCM continuum of water with SMD's radii (but at least 2 Å for metals), then converged the lowest candidates, followed each saddle downhill to both its ends by relaxations in short steps, and gave the vibrations, by differences of its forces. Its basis is def2-SVP on H to F, and def2-TZVP on heavier atoms without the main groups' f functions, with diffuse functions on N, chalcogens and halogens. Every structure, vibration and energy here is from DFT or beyond. ", "energies": "Final energies are single points by PySCF, in the def2-TZVPD basis with density fitting, in SMD's continuum of water at 25 °C, with SMD18's radii for Br and I and at least 2 Å for each metal. Elements past Kr have def2's scalar-relativistic core potentials, and there is no other relativity, no spin–orbit coupling and no counterpoise correction. The second continuum is C-PCM, with 1.2 times the van der Waals radii (1.32 Å for H, and at least 2.4 Å for metals) and no surface tensions. The values in a vacuum are on the same structures. There most ions with two or more negative charges don't bind their last electrons, which only the basis holds in. CCSD(T) is a composite estimate of its basis limit in a vacuum, with ωB97M-V's solvation energy added: Hartree–Fock in quadruple zeta, MP2's correlation extrapolated from triple and quadruple zeta (both by PySCF), and Psi4's DLPNO-CCSD(T) less its local MP2 in triple zeta, with its normal cut-offs, but for a tight one on pairs and looser ones on triples. The bases are jun-cc-pV(n+d)Z for H, B to F and Al to Cl, cc-pwCVnZ for the d block, and aug-cc-pwCVnZ less its highest diffuse shell for the heavier p block, with core potentials from Cu on. The d block's outer cores and the heavier p block's d shells are correlated, and other cores are frozen. On 14 small reactions of ours, the local approximation was 0.014 eV (0.6% of their mean size) from canonical CCSD(T) on average, and at most 0.04 eV (3%), and bound every complex a little too weakly.", "charges_and_bond_orders": "Charges, Wiberg's bond orders (both in intrinsic atomic orbitals) and frontier levels are ωB97M-V's in SMD. Atoms are numbered by their lines in that point's own structure, and angles are in degrees.", "free_energies": "A free energy adds to each method's energy the zero-point and thermal terms of a rigid rotor and harmonic oscillator, with Grimme's free-rotor entropy for soft modes, at 1 mol/L. Each state is the lowest arrangement that was found for it, with no symmetry number or entropy of conformers, so values are for one bond. Changes of conformer and of hydrogen bonds, the moves of protons away from an intermediate's centre or within the reactants' and products' complexes, and a metal's uptake of water are all taken to be fast.", "barriers_and_rates": "The barrier is the largest rise in free energy along the path, from the separate reactants, their complex, or any intermediate that is reached before that rise's top. B3LYP-D4, with estimated thermal terms, judges which minima off the path are so reached. But where such a minimum seemed deep enough to raise the barrier, and its way in lay within about 30 kJ/mol of that top, ωB97M-V at 25 °C settles it for all methods. Every method's barrier is along the path that is lowest by ωB97M-V, which needn't be its own lowest. Rates are Eyring's, with no tunnelling or recrossing. The continuum is that of pure water at 25 °C at every temperature, which is a rough stand-in for a hot or concentrated bath, and its own entropy is counted in the energy. Bringing molecules together costs a gas's entropy here, so a barrier from the separate reactants probably grows too fast with temperature, by roughly 15 kJ/mol in 100 K, and these rates give no reliable activation energy."}, "known_errors": "These calculations missed their check against measurements, in every method. On 31 measured rates of molecules in water, ωB97M-V's barriers are 13 kJ/mol (17%) off on average, which is over a hundredfold in rate. It orders 49 of 53 clearly different pairs of molecules' rates rightly, but its differences are about as far off as the measured ones are large. Against 19 etch rates of Si, Ge and their compounds, each taken as one site's barrier, it's 27 kJ/mol (30%) off, and orders only 16 of 21 clear pairs rightly, so it doesn't predict selectivities. Its 22 activation energies are 30 kJ/mol (51%) too low on average. No molecule tested an oxidation, fluoride's attack on Si, or any bond of Si or Ge but Si–O, and nothing tested HfO₂, ZrO₂, a low-k film or any III–V compound but AlN. For Si–Si and Si–H bonds, ωB97M-V's barriers are 4 kJ/mol (5%) off on average against five etch rates of silicon, in baths with no oxidant. In our oxidations by peroxides, ωB97M-V is on average 14 kJ/mol (about 12% of the barrier) above CCSD(T) at 100 highest saddles whose O–O is over 1.7 Å, by up to 49, but on average level with it at 292 shorter ones. So a barrier with a long O–O is probably too high, and its choice between two mechanisms with unlike O–O lengths is unreliable. The products' complex is the lowest oxidised form that was found, which may lie further steps beyond the last saddle. In our own tests, three new searches in place of the one, with an earlier and less thorough way of following them up, moved 102 barriers by 4 kJ/mol (6%) on average, 13 of them by over 10, and by at most 26. Converging and vibrating the structures again in a triple-zeta basis on every atom moved 21 smaller cases' barriers by 1.2 kJ/mol (1.4%) on average, and by at most 4. The forces leave out the grid's response. Adding it, on a finer grid, moved 34 structures' free energies by 0.3 kJ/mol on average (0.4% of a typical barrier), and by at most 3.", "separate_reactants": {"about": "The zero of every level is the cluster alone at 1 mol/L, and the etchant together with its waters at 1 mol/L, each in the continuum. The etchant's waters are arranged as in a further search, for forms with fewer hydrogen bonds, whose softer vibrations lower the free energy. ", "cluster": {"centre": "Si2", "centre's_charge": 0.39, "centre's_neighbours": [{"atoms": "Si2–H6", "group": "H, which leaves", "length_ang": 1.487, "bond_order": 0.96, "charge": -0.13}, {"atoms": "Si2–Si1", "group": "SiH₃", "length_ang": 2.348, "bond_order": 1.01, "charge": 0.39, "angle_from_the_leaving_atom": 110}, {"atoms": "Si2–H7", "group": "H", "length_ang": 1.487, "bond_order": 0.96, "charge": -0.13, "angle_from_the_leaving_atom": 109}, {"atoms": "Si2–H8", "group": "H", "length_ang": 1.487, "bond_order": 0.96, "charge": -0.13, "angle_from_the_leaving_atom": 109}], "highest_filled_eV": -10.248, "lowest_empty_eV": 1.155}, "etchant_with_its_waters": {"molecules": "HO₂⁻ + 3 H₂O", "highest_filled_eV": -8.871, "imaginary_modes_counted_as_real_per_cm": ["54i"]}}, "mechanism": "oxidation in several steps", "lowest_path_found": [{"point": "the reactants' complex", "molecules": "Si₂H₆ + HO₂⁻ + 3 H₂O", "free_energy_at_25_C_kJ_per_mol": {"ωB97M-V": 39.0, "PBE0-D3(BJ)": 41.0, "r²SCAN-D4": 37.4, "LC-ωPBE-D3(BJ)": 44.5, "CCSD(T)": 44.0, "ωB97M-V in C-PCM": 35.4}, "energy_without_thermal_terms_by_ωB97M-V_kJ_per_mol": -24.2, "centre": "Si2", "centre's_charge": 0.41, "centre's_neighbours": [{"atoms": "Si2–H3", "group": "H, which leaves", "length_ang": 1.498, "bond_order": 0.92, "charge": -0.17}, {"atoms": "Si2–Si1", "group": "SiH₃", "length_ang": 2.336, "bond_order": 1.01, "charge": 0.4, "angle_from_the_leaving_atom": 111}, {"atoms": "Si2–H12", "group": "H", "length_ang": 1.485, "bond_order": 0.96, "charge": -0.14, "angle_from_the_leaving_atom": 106}, {"atoms": "Si2–H13", "group": "H", "length_ang": 1.488, "bond_order": 0.95, "charge": -0.15, "angle_from_the_leaving_atom": 105}]}, {"point": "saddle 1", "what": "Between the two ends of its descents, Si2–O5 forms.", "unstable_mode_per_cm": "65i", "that_mode_mostly_changes": ["Si2–O5"], "free_energy_at_25_C_kJ_per_mol": {"ωB97M-V": 42.7, "PBE0-D3(BJ)": 44.9, "r²SCAN-D4": 41.5, "LC-ωPBE-D3(BJ)": 49.7, "CCSD(T)": 48.2, "ωB97M-V in C-PCM": 37.3}, "energy_without_thermal_terms_by_ωB97M-V_kJ_per_mol": -24.8, "centre": "Si2", "centre's_charge": 0.46, "centre's_neighbours": [{"atoms": "Si2–H3", "group": "H, which leaves", "length_ang": 1.489, "bond_order": 0.93, "charge": -0.16}, {"atoms": "Si2–Si1", "group": "SiH₃", "length_ang": 2.342, "bond_order": 0.99, "charge": 0.36, "angle_from_the_leaving_atom": 116}, {"atoms": "Si2–O5", "group": "O(O)", "length_ang": 2.254, "bond_order": 0.18, "charge": -0.53, "hydrogen_bonds_accepted": 2, "angle_from_the_leaving_atom": 76}, {"atoms": "Si2–H12", "group": "H", "length_ang": 1.526, "bond_order": 0.85, "charge": -0.23, "angle_from_the_leaving_atom": 99}, {"atoms": "Si2–H13", "group": "H", "length_ang": 1.487, "bond_order": 0.94, "charge": -0.16, "angle_from_the_leaving_atom": 118}]}, {"point": "intermediate 1", "what": "an adduct", "molecules": "Si₂H₇O₂⁻ + 3 H₂O", "free_energy_at_25_C_kJ_per_mol": {"ωB97M-V": 33.4, "PBE0-D3(BJ)": 36.1, "r²SCAN-D4": 32.2, "LC-ωPBE-D3(BJ)": 41.4, "CCSD(T)": 38.2, "ωB97M-V in C-PCM": 25.8}, "energy_without_thermal_terms_by_ωB97M-V_kJ_per_mol": -31.6, "centre": "Si2", "centre's_charge": 0.5, "centre's_neighbours": [{"atoms": "Si2–H3", "group": "H, which leaves", "length_ang": 1.499, "bond_order": 0.89, "charge": -0.18}, {"atoms": "Si2–Si1", "group": "SiH₃", "length_ang": 2.349, "bond_order": 0.98, "charge": 0.34, "angle_from_the_leaving_atom": 120}, {"atoms": "Si2–O5", "group": "O(O)", "length_ang": 1.997, "bond_order": 0.3, "charge": -0.52, "hydrogen_bonds_accepted": 2, "angle_from_the_leaving_atom": 80}, {"atoms": "Si2–H12", "group": "H", "length_ang": 1.554, "bond_order": 0.8, "charge": -0.27, "angle_from_the_leaving_atom": 95}, {"atoms": "Si2–H13", "group": "H", "length_ang": 1.499, "bond_order": 0.91, "charge": -0.18, "angle_from_the_leaving_atom": 122}]}, {"point": "saddle 2", "what": "Between the two ends of its descents, H3–O4 forms, Si2–H3 breaks, O4–O5 breaks and H18 moves from O7 to O5.", "unstable_mode_per_cm": "668i", "that_mode_mostly_changes": ["H3–O4", "O4–O5"], "free_energy_at_25_C_kJ_per_mol": {"ωB97M-V": 97.9, "PBE0-D3(BJ)": 81.6, "r²SCAN-D4": 50.5, "LC-ωPBE-D3(BJ)": 121.4, "CCSD(T)": 84.7, "ωB97M-V in C-PCM": 90.6}, "energy_without_thermal_terms_by_ωB97M-V_kJ_per_mol": 35.8, "centre": "Si2", "centre's_charge": 0.65, "centre's_neighbours": [{"atoms": "Si2–H3", "group": "H, which leaves", "length_ang": 1.629, "bond_order": 0.51, "charge": -0.18}, {"atoms": "Si2–Si1", "group": "SiH₃", "length_ang": 2.36, "bond_order": 0.95, "charge": 0.32, "angle_from_the_leaving_atom": 94}, {"atoms": "Si2–O4", "group": "O(O)", "length_ang": 1.749, "bond_order": 0.57, "charge": -0.57, "hydrogen_bonds_accepted": 1, "angle_from_the_leaving_atom": 61}, {"atoms": "Si2–H12", "group": "H", "length_ang": 1.506, "bond_order": 0.88, "charge": -0.19, "angle_from_the_leaving_atom": 93}, {"atoms": "Si2–H13", "group": "H", "length_ang": 1.517, "bond_order": 0.8, "charge": -0.24, "angle_from_the_leaving_atom": 156}], "other_changing_bonds": [{"atoms": "H3–O4", "length_ang": 1.727, "bond_order": 0.22}, {"atoms": "O4–O5", "length_ang": 1.699, "bond_order": 0.71}]}, {"point": "the products' complex", "molecules": "Si₂H₅O⁻ + 4 H₂O", "free_energy_at_25_C_kJ_per_mol": {"ωB97M-V": -402.2, "PBE0-D3(BJ)": -399.8, "r²SCAN-D4": -403.3, "LC-ωPBE-D3(BJ)": -400.2, "CCSD(T)": -413.7, "ωB97M-V in C-PCM": -404.9}, "energy_without_thermal_terms_by_ωB97M-V_kJ_per_mol": -469.9, "centre": "Si2", "centre's_charge": 0.88, "centre's_neighbours": [{"atoms": "Si2–H3", "group": "H(O), which leaves", "length_ang": 4.051, "bond_order": 0, "charge": 0.4}, {"atoms": "Si2–Si1", "group": "SiH₃", "length_ang": 2.361, "bond_order": 0.94, "charge": 0.3}, {"atoms": "Si2–O4", "group": "O", "length_ang": 1.614, "bond_order": 0.9, "charge": -1.03, "hydrogen_bonds_accepted": 3}, {"atoms": "Si2–H12", "group": "H", "length_ang": 1.5, "bond_order": 0.88, "charge": -0.21}, {"atoms": "Si2–H13", "group": "H", "length_ang": 1.5, "bond_order": 0.88, "charge": -0.2}]}], "barrier": {"at_25_C_kJ_per_mol": {"ωB97M-V": 97.9, "PBE0-D3(BJ)": 81.6, "r²SCAN-D4": 50.5, "LC-ωPBE-D3(BJ)": 121.4, "CCSD(T)": 84.7, "ωB97M-V in C-PCM": 90.6}, "range_over_the_methods_kJ_per_mol": 70.9, "that_range_as_percent_of_ωB97M-V's_barrier": 72, "by_ωB97M-V_it_runs": "from the separate reactants to saddle 2", "its_parts_by_ωB97M-V_kJ_per_mol": {"energy_in_a_vacuum": -20.1, "the_continuum": 55.9, "zero_point_energy": 7.1, "thermal_enthalpy": -3.5, "minus_T_times_entropy": 58.5}, "the_same_rise_by_the_structures'_B3LYP-D4_kJ_per_mol": 96.1}, "rates": [{"celsius": 25, "barrier_by_ωB97M-V_kJ_per_mol": 97.9, "log10_of_the_rate_per_second_with_1_mol_per_L_of_etchant": {"ωB97M-V": -4.4, "PBE0-D3(BJ)": -1.5, "r²SCAN-D4": 3.9, "LC-ωPBE-D3(BJ)": -8.5, "CCSD(T)": -2.0, "ωB97M-V in C-PCM": -3.1}, "log10_of_the_dilute_rate_constant_from_the_separate_reactants_by_ωB97M-V_L_per_mol_s": -4.4}, {"celsius": 80, "barrier_by_ωB97M-V_kJ_per_mol": 108.4, "log10_of_the_rate_per_second_with_1_mol_per_L_of_etchant": {"ωB97M-V": -3.2, "PBE0-D3(BJ)": -0.7, "r²SCAN-D4": 3.8, "LC-ωPBE-D3(BJ)": -6.6, "CCSD(T)": -1.2, "ωB97M-V in C-PCM": -2.1}}], "net_reaction": {"about": "That bond's reaction with the neutral reagent, between separate molecules in the continuum with no explicit water, each at 1 mol/L but for water, which is pure. The path's own products may differ from these, as by taking up water. Against eight measured equilibria, ωB97M-V's net reactions are 28 kJ/mol (109%) too favourable for the four in which HF replaces a borate's OH, and 6 (47%) off on average for the rest.", "smiles": "OO + [SiH3][SiH3] >> O + O[SiH2][SiH3]", "free_energy_at_25_C_kJ_per_mol": {"ωB97M-V": -406.1, "PBE0-D3(BJ)": -399.2, "r²SCAN-D4": -401.0, "LC-ωPBE-D3(BJ)": -406.6, "CCSD(T)": -417.8, "ωB97M-V in C-PCM": -403.6}, "energy_without_thermal_terms_by_ωB97M-V_kJ_per_mol": -423.4}, "starts_in_the_search": 8071, "series": ["Si–H, with H or SiH₃ on the centre, in which what changes is the number of SiH₃ groups on the centre", "Si(SiH₃)–H, with H or OH on the centre, in which what changes is the number of OH groups on the centre", "Si(SiH₃)–H, with H or F on the centre, in which what changes is the number of F groups on the centre", "SiH₂(SiH₃)–H with each etchant"], "structures_ang": {"the separate cluster": ["Si 0.959 0.636 -0.232", "Si -0.959 -0.636 0.233", "H 0.786 1.385 -1.506", "H 1.211 1.614 0.860", "H 2.148 -0.247 -0.360", "H -1.225 -1.594 -0.873", "H -0.777 -1.407 1.492", "H -2.143 0.249 0.387"], "the reactants' complex": ["Si 1.315 1.157 -1.730", "Si -0.863 1.894 -1.319", "H -1.307 2.844 -2.388", "O 0.134 0.249 0.664", "O 0.462 1.113 1.794", "O 1.728 -1.792 0.877", "O -0.581 -3.332 1.334", "O -2.062 -0.944 1.312", "H 1.818 1.704 -3.031", "H 2.271 1.625 -0.696", "H 1.386 -0.321 -1.862", "H -1.851 0.786 -1.336", "H -0.974 2.665 -0.050", "H 0.046 1.956 1.542", "H 2.142 -1.914 0.010", "H 1.147 -0.963 0.777", "H -1.203 -2.569 1.326", "H 0.288 -2.905 1.159", "H -2.676 -0.821 0.574", "H -1.218 -0.431 1.043"], "saddle 1": ["Si 0.710 2.535 -0.739", "Si -0.737 0.993 -1.747", "H -1.831 0.466 -0.886", "O 1.650 -0.834 -0.754", "O 0.331 -0.393 -0.328", "O -1.054 -2.321 2.624", "O 0.507 -0.006 2.273", "O -1.068 -2.632 -0.179", "H 2.086 1.984 -0.560", "H 0.212 2.892 0.619", "H 0.862 3.813 -1.493", "H -1.557 1.903 -2.659", "H -0.156 0.078 -2.764", "H 0.448 -0.105 1.271", "H -1.112 -2.540 1.667", "H 2.190 -0.028 -0.662", "H -0.525 -1.492 2.625", "H 0.060 0.831 2.467", "H -0.496 -3.349 -0.490", "H -0.519 -1.794 -0.284"], "intermediate 1": ["Si 0.918 2.622 -0.762", "Si -0.747 1.098 -1.411", "H -1.846 0.747 -0.453", "O 1.398 -0.791 -0.965", "O 0.116 -0.398 -0.409", "O -0.484 -2.518 2.718", "O 0.572 0.047 2.202", "O -1.182 -2.706 -0.013", "H 2.061 2.092 0.035", "H 0.304 3.714 0.053", "H 1.505 3.295 -1.960", "H -1.552 2.201 -2.153", "H -0.486 0.277 -2.637", "H 1.528 0.145 2.325", "H -0.783 -2.683 1.796", "H 1.166 -1.059 -1.873", "H -0.073 -1.627 2.657", "H 0.449 -0.077 1.220", "H -0.741 -1.831 -0.208", "H -2.126 -2.548 -0.163"], "saddle 2": ["Si 0.770 -1.393 1.824", "Si -0.684 -1.716 -0.007", "H 0.527 -2.063 -1.039", "O -0.521 -0.755 -1.459", "O -1.576 0.557 -1.684", "O 1.773 0.753 -1.719", "O -1.463 2.031 0.566", "O 1.217 2.749 0.178", "H 0.073 -1.409 3.146", "H 1.464 -0.075 1.731", "H 1.844 -2.428 1.887", "H -1.170 -3.141 0.040", "H -1.944 -1.023 0.477", "H -2.403 0.072 -1.842", "H 0.978 0.172 -1.639", "H 2.515 0.188 -1.456", "H -1.595 1.443 1.325", "H -1.560 1.444 -0.233", "H 1.475 2.063 -0.478", "H 0.280 2.530 0.383"], "the products' complex": ["Si 1.073 2.505 -1.671", "Si -0.486 1.892 -0.006", "H 0.465 -0.518 3.109", "O -0.454 0.307 0.294", "O -0.280 -0.895 2.619", "O 0.534 -3.134 1.103", "O -2.463 -1.336 -0.304", "O 1.155 -1.330 -0.980", "H 0.815 1.796 -2.957", "H 1.029 3.968 -1.959", "H 2.471 2.179 -1.266", "H -1.829 2.368 -0.472", "H -0.178 2.718 1.207", "H -0.331 -0.362 1.765", "H 0.248 -2.432 1.729", "H 0.790 -2.620 0.305", "H -1.721 -0.700 -0.087", "H -2.107 -2.205 -0.069", "H 0.542 -0.667 -0.533", "H 0.728 -1.534 -1.825"]}, "run_times": ["search by a learned potential (OrbMol-v2) plus a model of solvation, 2 runs (12 to 20 atoms): 329 to 1,932 s each on 16 vCPUs (AMD EPYC).", "convergence of saddles, with the descents to their ends, by B3LYP-D4 in C-PCM water, in PySCF, 2 runs (20 atoms): 368 to 413 s each on 8 vCPUs (AMD EPYC, Intel Xeon).", "relaxation of the lowest candidates by B3LYP-D4 in C-PCM water, in PySCF, 3 runs (20 atoms): 285 to 506 s each on 8 vCPUs (AMD EPYC, Intel Xeon).", "vibrations by B3LYP-D4 in C-PCM water, in PySCF, 5 runs (20 atoms): 230 to 296 s each on 16 vCPUs (AMD EPYC, Intel Xeon).", "search by a learned potential (OrbMol-v2) plus a model of solvation, 4 runs (3 to 9 atoms): 10 to 60 s each on 4 vCPUs (AMD EPYC).", "relaxation of the lowest candidates by B3LYP-D4 in C-PCM water, in PySCF, 5 runs (3 to 12 atoms): 16 to 139 s each on 4 vCPUs (AMD EPYC).", "vibrations by B3LYP-D4 in C-PCM water, in PySCF, 5 runs (3 to 12 atoms): 7 to 170 s each on 4 vCPUs (AMD EPYC).", "def2-TZVPD single points in PySCF, in four functionals in SMD water, and in ωB97M-V also in C-PCM and a vacuum, 10 runs (3 to 20 atoms): 18 to 555 s each on 4 vCPUs (AMD EPYC, Intel Xeon)."]}